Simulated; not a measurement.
{"reaction": "SiCl3(NEtMe) → SiCl2(NEtMe) + Cl", "what": "Loss of Cl from trichloro(ethylmethylamino)silane as a radical, in the gas", "ligands": {"NEtMe": "ethylmethylamido"}, "about": "Each species is calculated as one uncharged molecule in vacuum, in its lowest form found, whatever its form in a real solid, liquid or vapour. Molecules are chosen to fill series, and some have never been made.", "series": ["Loss of Cl from MCl3(NEtMe) as a radical, in the gas", "Loss of X from Si(NEtMe)X3 as a radical, in the gas", "Loss of Cl from SiCl3Z as a radical, in the gas"], "method": {"program": "The DFT code, in Gaussian basis sets, with all electrons and scalar relativity (X2C).", "structures": "Shapes, conformers and spins were searched with the learned potential OrbMol-v2. The lowest few of each spin were then relaxed in PBE0-D3(BJ), which also gave the harmonic vibrations. That used x2c-TZVPPall on C and H, and the energies' basis on other atoms.", "energies": "Single points on those structures, each with a search for lower electronic states, in x2c-TZVPPall (quadruple zeta from K on) with added diffuse functions, and with no counterpoise correction. Open shells are unrestricted, and so is a singlet where that lowers it. Each species has the spin that is lowest in ωB97M-V, which is the main method. ωB97M(2) is a double hybrid.", "CCSD(T)": "On restricted Hartree–Fock orbitals, in x2c-TZVPPall, plus MP2's change on going to x2c-QZVPPall with added diffuse functions. Hf to Hg instead have cc-pwCVTZ-PP and cc-pwCVQZ-PP, with core potentials. The valence is correlated, with any shells just under it, and the rest is frozen. It isn't extrapolated to a complete basis.", "thermal_terms": "An ideal gas at 1 bar, of rigid rotors with PBE0-D3(BJ)'s unscaled harmonic vibrations. The entropy of modes under about 100 cm⁻¹ is damped by Grimme's formula. Only one conformer counts, so entropies and free energies of floppy molecules are rough. All the methods share these terms, and the spin–orbit shift.", "charges_and_bond_orders": "Intrinsic charges and spin populations come from the DFT code's own form of intrinsic atomic orbitals, and bond orders are Wiberg–Mayer indices in similar orbitals.", "spin_orbit_coupling": "Only degenerate radicals' first-order lowering is counted, from their PBE0 orbitals, or for a free atom from the DFT code's built-in PBE atom."}, "check_against_measurements": "On 36 measured main-group bond enthalpies (nearly all to H, halogens or alkyls, and none of them to Ga or In), ωB97M-V is off by a mean of 10 kJ/mol (3.1%), and passes the marks that were set beforehand. Its changes between like molecules are 18% off, and 40 of the 40 clear ones have the right sign. The other methods' mean errors are PBE0-D3(BJ) 4.7% on 39, r²SCAN-D4 5.4% on 39, ωB97M(2) 3.3%, CCSD(T) 3.3% on 38. Cases that the two ωB97M functionals were probably fitted to don't count for those.", "check_of_the_search": "Of 139 random reactions that were searched again, with 2.5 times the effort and other random starts, 0 of 263 species and 2 of 32 saddles came out over 4 kJ/mol lower. The largest fall in a barrier was 41 kJ/mol (13%). The reaction enthalpies moved by a mean of 0.1 kJ/mol (0.04%). That leaves out 1 whose repeat hadn't ended.", "products_less_reactants": {"enthalpy_at_298_K_kJ_per_mol": {"ωB97M-V": 468.7, "PBE0-D3(BJ)": 449.2, "r²SCAN-D4": 446.1, "ωB97M(2)": 464.0, "CCSD(T)": 457.6}, "agreement": "The 5 values agree on its sign. They span 23 kJ/mol, or 5% of ωB97M-V's.", "its_parts_kJ_per_mol": {"ωB97M-V electronic energy": 476.1, "spin–orbit shift": -3.7, "PBE0-D3(BJ) zero-point energy": -6.4, "heating to 298 K": 2.7}, "PBE0-D3(BJ)_entropy_at_298_K_J_per_mol_K": 142, "ωB97M-V_Gibbs_energy_at_1_bar_kJ_per_mol": {"298 K": 426, "500 K": 397, "700 K": 368}, "D3(BJ)_dispersion's_part_of_PBE0's_value_kJ_per_mol": 8.8}, "the_broken_bond_in_PBE0-D3(BJ)": {"ligand": "Cl", "distances_Å": {"Si–Cl": 2.049}, "bond_order": 0.85, "relaxed_force_constant_N_per_m": 269, "ligand's_intrinsic_charge_e": -0.33, "ligand's_Bader_charge_e": -0.77, "electronic_energy_to_part_the_unrelaxed_fragments_kJ_per_mol": 460, "their_relaxation_afterwards_kJ_per_mol": {"the rest": -5, "the ligand": 0}}, "ceilings_on_the_rate": {"method": "A rough ceiling, as no path was searched: the equilibrium constant, times the rate at which the two products would rejoin if every collision of hard spheres 5 Å across did so, and at most kT/h. A barrier to rejoining, a change of spin or the need to line up makes the real rate lower, perhaps by powers of ten. It's the forward rate alone, in the high-pressure limit, so a small molecule at a reactor's pressure can be far slower, and a surface far faster. The rates aren't checked against measurements, and an error of 10 kJ/mol changes one 8-fold at 300 °C. The methods share their entropies, whose error can be tenfold too, and isn't in the spread.", "200 °C": {"log10_of_the_rate_per_s": {"ωB97M-V": -34.4, "PBE0-D3(BJ)": -32.3, "r²SCAN-D4": -31.9, "ωB97M(2)": -33.9, "CCSD(T)": -33.2}, "spread_across_methods_in_powers_of_ten": 2.5, "in_ωB97M-V": {"set_by": "the products' parting", "ΔH_kJ_per_mol": 469, "log10_of_the_prefactor_of_exp(−ΔH/RT)_per_s": 17.4}}, "300 °C": {"log10_of_the_rate_per_s": {"ωB97M-V": -25.4, "PBE0-D3(BJ)": -23.6, "r²SCAN-D4": -23.3, "ωB97M(2)": -25.0, "CCSD(T)": -24.4}, "spread_across_methods_in_powers_of_ten": 2.1, "in_ωB97M-V": {"set_by": "the products' parting", "ΔH_kJ_per_mol": 469, "log10_of_the_prefactor_of_exp(−ΔH/RT)_per_s": 17.3}}, "400 °C": {"log10_of_the_rate_per_s": {"ωB97M-V": -19.1, "PBE0-D3(BJ)": -17.6, "r²SCAN-D4": -17.3, "ωB97M(2)": -18.7, "CCSD(T)": -18.2}, "spread_across_methods_in_powers_of_ten": 1.8, "in_ωB97M-V": {"set_by": "the products' parting", "ΔH_kJ_per_mol": 469, "log10_of_the_prefactor_of_exp(−ΔH/RT)_per_s": 17.3}}}, "species": [{"species": "SiCl3(NEtMe)", "name": "trichloro(ethylmethylamino)silane", "formula": "C3H8Cl3NSi", "spin": "singlet", "starts_relaxed": {"by the learned potential": 24, "by DFT, until clearly higher": 2}, "in_PBE0-D3(BJ)": {"bonds_to_the_centre": [{"ligand": "Cl", "count": 2, "distances_Å": {"Si–Cl": 2.049}, "bond_order": 0.85, "relaxed_force_constant_N_per_m": 269, "ligand's_intrinsic_charge_e": -0.33}, {"ligand": "Cl", "count": 1, "distances_Å": {"Si–Cl": 2.034}, "bond_order": 0.89, "relaxed_force_constant_N_per_m": 291, "ligand's_intrinsic_charge_e": -0.3}, {"ligand": "NEtMe", "count": 1, "distances_Å": {"Si–N": 1.684}, "bond_order": 0.89, "relaxed_force_constant_N_per_m": 468, "ligand's_intrinsic_charge_e": -0.29}], "angles_degrees": {"Cl–Si–Cl": [106, 107, 109], "Cl–Si–N": [110, 114]}, "centre's_charge_e": {"intrinsic": 1.23, "Bader": 3.01}, "dipole_moment_D": 2.71, "highest_filled_level_eV": -7.15, "orbital_gap_eV": 6.84, "zero_point_energy_kJ_per_mol": 307.8, "entropy_at_298_K_J_per_mol_K": 444, "strongest_harmonic_infrared_bands_[cm⁻¹,km/mol]": [[582, 183], [618, 173], [1049, 128], [1216, 85], [3132, 64]], "atoms_Å": "Si 0.000 0.000 0.000; Cl 1.257 -1.578 -0.360; Cl 0.189 0.416 1.987; Cl 0.678 1.580 -1.086; C -2.085 -1.038 -2.727; C -2.223 0.031 -1.657; N -1.610 -0.313 -0.383; C -2.340 -1.295 0.397; H -1.034 -1.216 -2.963; H -2.592 -0.725 -3.642; H -2.525 -1.985 -2.412; H -1.786 0.965 -2.012; H -3.282 0.237 -1.464; H -3.362 -0.945 0.569; H -1.870 -1.437 1.370; H -2.386 -2.271 -0.098"}}, {"species": "SiCl2(NEtMe)", "name": "dichloro(ethylmethylamido)silicon", "formula": "C3H8Cl2NSi", "spin": "doublet", "⟨S²⟩_in_ωB97M-V": 0.753, "starts_relaxed": {"by the learned potential": 32, "by DFT, until clearly higher": 2}, "in_PBE0-D3(BJ)": {"bonds_to_the_centre": [{"ligand": "Cl", "count": 2, "distances_Å": {"Si–Cl": 2.069}, "bond_order": 0.92, "relaxed_force_constant_N_per_m": 237, "ligand's_intrinsic_charge_e": -0.31}, {"ligand": "NEtMe", "count": 1, "distances_Å": {"Si–N": 1.706}, "bond_order": 0.99, "relaxed_force_constant_N_per_m": 421, "ligand's_intrinsic_charge_e": -0.24}], "angles_degrees": {"Cl–Si–Cl": [109], "Cl–Si–N": [108, 109]}, "centre's_charge_e": {"intrinsic": 0.88, "Bader": 2.2}, "centre's_intrinsic_spin_population": 0.65, "dipole_moment_D": 3.03, "highest_filled_level_eV": -5.9, "orbital_gap_eV": 3.36, "zero_point_energy_kJ_per_mol": 301.4, "entropy_at_298_K_J_per_mol_K": 422, "strongest_harmonic_infrared_bands_[cm⁻¹,km/mol]": [[486, 58], [568, 158], [1039, 95], [1215, 64], [3020, 118]], "atoms_Å": "Si 0.000 0.000 0.000; Cl -0.391 0.582 -1.947; Cl 0.267 -2.054 0.052; C 3.586 -0.318 1.181; C 2.221 0.187 1.614; N 1.450 0.740 0.510; C 1.838 2.074 0.109; H 3.479 -1.116 0.446; H 4.189 0.477 0.740; H 4.133 -0.711 2.041; H 2.326 0.953 2.391; H 1.660 -0.636 2.063; H 1.195 2.435 -0.693; H 2.866 2.084 -0.264; H 1.772 2.775 0.949"}}, {"species": "Cl", "name": "chlorine atom", "formula": "Cl", "smiles": "[Cl]", "spin": "doublet", "⟨S²⟩_in_ωB97M-V": 0.752}], "run_times": ["search over shapes, conformers and spins, with the learned potential OrbMol-v2, 2 runs (15 to 16 atoms): 76 to 79 s each on 4 vCPUs (AMD EPYC).", "PBE0-D3(BJ) relaxations and vibrations, in the DFT code, 2 runs (15 to 16 atoms): 248 to 299 s each on 8 vCPUs (AMD EPYC).", "single points in four functionals, with PBE0's charges and bond orders, in the DFT code, 2 runs (15 to 16 atoms): 83 to 129 s each on 8 vCPUs (AMD EPYC).", "PBE0-D3(BJ) relaxations and vibrations, in the DFT code (1 atoms): 5 s on 4 vCPUs (Intel Xeon).", "single points in four functionals, with PBE0's charges and bond orders, in the DFT code (1 atoms): 7 s on 4 vCPUs (Intel Xeon).", "CCSD(T) in a triple-zeta basis, and MP2 in a quadruple-zeta one, in the DFT code, 2 runs (15 to 16 atoms): 291 to 1,003 s each on 16 vCPUs (AMD EPYC).", "CCSD(T) in a triple-zeta basis, and MP2 in a quadruple-zeta one, in the DFT code (1 atoms): 4 s on 4 vCPUs (AMD EPYC).", "PBE0-D3(BJ) single points of the two unrelaxed fragments, in the DFT code (15 atoms): 6 s on 4 vCPUs (AMD EPYC)."]}